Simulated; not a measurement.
{"formula": "PbZnUO5", "space_group": "C2/c", "property": "band gap", "method": {"name": "HSE06, without phonons or spin–orbit coupling, but for the values that name the coupling", "program": "dft", "known_error": "In our three tests on gaps that end in an empty f level, HSE06 without spin–orbit coupling lay 0 to 1.1 eV above the measured optical gap."}, "notes": ["The change that spin–orbit coupling makes to the gap is from HSE06 made self-consistent with it.", "Coordinates of k are in the reciprocal axes of the conventional cell."], "values": {"band_gap_eV": 3.61, "gap_type": "direct", "valence_top_at": "Γ", "conduction_bottom_at": "Γ", "least_direct_gap_eV": 3.61, "band_gap_with_spin_orbit_eV": 3.34, "gap_type_with_spin_orbit": "indirect", "least_direct_gap_with_spin_orbit_eV": 3.41}, "structure": {"cell": {"a": 7.132, "b": 9.689, "c": 8.042, "beta": 115.28}, "sites": [["Pb", "4e", 0, 0.3236, 0.25], ["Zn", "4e", 0, 0.6896, 0.25], ["U", "4a", 0, 0, 0], ["O", "4e", 0, 0.0773, 0.25], ["O", "8f", 0.1028, 0.1999, 0.6044], ["O", "8f", 0.2052, 0.4424, 0.9132]], "relaxed_in": "r²SCAN", "starting_structure": "a calculated one from the Alexandria database"}, "ground_state": {"method": "r²SCAN", "program": "dft", "energy_above_hull_meV_per_atom": 47, "band_gap_eV": 2.11, "band_gap_with_spin_orbit_eV": 1.83, "magnetic_order": "none"}, "notes_on_the_results": {"notes": ["The valence bands are as high at the zone-boundary point k = (0, 1, 0), to within 0.01 eV."]}, "run_times": {"this_property": ["HSE06 single point with band energies, 2 runs (16 atoms): 21 s (18 k-points, bands at 1 k-point) and 2.4 min (45 k-points, bands at 5 k-points) on 16 vCPUs.", "HSE06+SOC single point with band energies (16 atoms, 18 k-points, bands at 1 k-point): 8.2 min on 16 vCPUs (Intel Xeon).", "Together these used 2.9 vCPU-hours."]}}